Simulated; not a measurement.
{"title": "SiH₂Cl₂(g) → SiHCl₂* + H*, at the two atoms of one dimer (bare Ge and bare Ge) on Si(001)-2×1, with its top three layers of Ge", "sort": "dissociative adsorption", "process": "epitaxy on Si from the vapour, or its doping, pretreatment or contamination", "equation": "SiH₂Cl₂(g) → SiHCl₂* + H*", "surface": "Si(001)-2×1, with its top three layers of Ge: rows of dimers, eight to a cell. It is clean. The site is the two atoms of one dimer (Ge and Ge), which are bare. In the equation, * marks a group on the surface.", "molecules": ["dichlorosilane"], "series": [{"series": "dissociative adsorption, as the top layers change (reaction: SiH₂Cl₂(g) → SiHCl₂* + H*; crystal: Si; face: (001)-2×1; cover of the other sites: none; site: the two atoms of one dimer)", "what_changes": "the top layers", "here": "with its top three layers of Ge, at the two atoms of one dimer (bare Ge and bare Ge)"}, {"series": "dissociative adsorption, as the reaction changes (crystal: Si; face: (001)-2×1; cover of the other sites: none; top layers: with its top three layers of Ge; at the two atoms of one dimer (bare Ge and bare Ge))", "what_changes": "the reaction", "here": "SiH₂Cl₂(g) → SiHCl₂* + H*"}], "method": {"slab": "The slab has 7 atomic layers, and was built at the bulk's r²SCAN+rVV10 lattice constants. Its lowest two layers are held, as is the underside's ending of H. The top's reconstruction and cover were chosen, and weren't tested against others. For this record DFT relaxed all but the 64 held atoms of the slab's 144 (Ge₄₈Si₆₄H₃₂), in a periodic cell of 15.37 by 15.37 Å at 90° (2.36 nm²) that is 27.5 Å high.", "dft": "Plane-wave PAW DFT in our DFT code, with a cutoff of 510 eV (around which the plane waves fade out), the single k-point (0.25, 0.25), Gaussian smearing of 0.02 eV and a dipole correction. Each gas is one molecule in a box, at the same cutoff. Structures were converged on r²SCAN+rVV10's own forces, to 0.03 eV/Å unless a doubt says otherwise, by our optimiser, in which a learned potential only chooses the next point. Each energy is then a single point with a search for lower electronic states, magnetic ones included. The values in HSE06-D3(BJ), rev-vdW-DF2 and RPBE are such single points on r²SCAN+rVV10's structures, and not those methods' own minima or saddles. RPBE has no dispersion term, so can put a state that dispersion binds, as it does a large adsorbed molecule, far too high.", "search": "Paths were searched with the potential PET-MAD (PET-MAD-S 1.6, learned from r²SCAN without spin), with D3(BJ) added. From 2 choices of reacting atoms it relaxed 240 poses with the bonds half made, tried to climb from 31 of them to saddles, and drove the bonds from 52 other starts, and found 14 paths, repeats included. Some of those tries were on this slab with its other bare atoms of group IV capped by H, since the potential can let them catch the fragments. A saddle from there was only a first guess on the bare slab. 4 of the lowest paths were then tried in DFT. The record gives one that runs downhill from the gas if there is one, and otherwise the lowest, preferring those without side reactions. Each saddle has a negative curvature in DFT, and was followed down on both sides. A lower path, or another reaction altogether, may exist. Any barrier between the gas and the path's start wasn't searched for in DFT.", "zero_point_terms": "They are harmonic, from the vibrations of 11 atoms at and around the reacting bonds, with all the others held. Each is for r²SCAN+rVV10's own states, and needn't suit a method whose value is between others.", "warnings": "The optimiser's points go through the program's interface for dynamics, which can warn of a trajectory's energy whenever the search jumps to an unrelated structure. A real change of electronic state at a given structure shows against its single point, and is then listed as a doubt."}, "known_errors": ["This sort of step missed our check against measurements. Against 3 measured activation energies of hydrides' and HCl's sticking on Si(001) and Ge(001), with zero-point terms added and the lowest of our mechanisms for each, r²SCAN+rVV10 was off by 0.33 eV on average (98% of their mean size), and too low in each. On the same structures the error was 0.26 eV (77%) in HSE06-D3(BJ), 0.21 eV (62%) in rev-vdW-DF2, 0.19 eV (57%) in RPBE. An apparent activation energy of sticking is only a rough measure of the saddle's energy from the gas.", "In 94 random steps of this kind, a second search with two to four times the tries found a path more than 0.1 eV lower, or one with no barrier, in 6, where barriers averaged 1.0 eV. Six slower ones hadn't ended, and neither search can find a mechanism that wasn't among its routes.", "On our structures, mostly of non-metals, VASP's single points repeated 133 of r²SCAN+rVV10's barriers to 0.008 eV on average (1% of their mean size), and 159 reaction energies to 0.012 eV (1%). A finer k-mesh moved such values by under 0.01 eV on average (under 1%), and by 0.17 eV at most.", "Energies are electronic ones, extrapolated to no smearing, with no zero-point, thermal or entropy terms and no spin–orbit coupling. They hold for this slab and coverage, and the slab's size wasn't varied for this case."], "reacting_bonds": {"site_and_mechanism": "SiHCl₂ goes to a surface Ge atom and H to the other", "bonds_to_form": ["Si145–Ge11", "H148–Ge12"], "bonds_to_break": ["Si145–H148"]}, "outcome": "One saddle was found on the path.", "values": [{"quantity": "barrier", "definition": "The energy of the saddle less that of the adsorbed complex. The path itself starts 0.06 eV above the latter, and no barrier between those two was calculated.", "eV": {"r²SCAN+rVV10": 0.58, "HSE06-D3(BJ)": 0.62, "rev-vdW-DF2": 0.7, "RPBE": 0.73}, "agreement": "The slab's 3 methods with dispersion span 0.12 eV, or 21% of r²SCAN+rVV10's value.", "zero_point_term_to_add_eV": {"r²SCAN+rVV10": -0.06}}, {"quantity": "saddle's energy from the gas", "definition": "The energy of the saddle less that of the reactants apart. It's negative where the saddle lies below the gas's level.", "eV": {"r²SCAN+rVV10": 0.15, "HSE06-D3(BJ)": 0.07, "rev-vdW-DF2": 0.33, "RPBE": 0.89}, "agreement": "The slab's 3 methods with dispersion agree on the sign, and span 0.26 eV, or 173% of r²SCAN+rVV10's value. RPBE, without dispersion, has the same sign as r²SCAN+rVV10.", "zero_point_term_to_add_eV": {"r²SCAN+rVV10": -0.04}}, {"quantity": "reverse barrier", "definition": "The energy of the saddle less that of the path's end.", "eV": {"r²SCAN+rVV10": 1.82, "HSE06-D3(BJ)": 1.88, "rev-vdW-DF2": 1.64, "RPBE": 1.65}, "agreement": "The slab's 3 methods with dispersion span 0.24 eV, or 13% of r²SCAN+rVV10's value.", "zero_point_term_to_add_eV": {"r²SCAN+rVV10": -0.04}}, {"quantity": "largest rise", "definition": "Each method's own largest rise from one state to a later one, between the reactants and the products, among the states that it calculated. In r²SCAN+rVV10 it's from the adsorbed complex to the saddle.", "eV": {"r²SCAN+rVV10": 0.58, "HSE06-D3(BJ)": 0.62, "rev-vdW-DF2": 0.7, "RPBE": 0.89}, "agreement": "The slab's 3 methods with dispersion span 0.12 eV, or 21% of r²SCAN+rVV10's value.", "zero_point_term_to_add_eV": {"r²SCAN+rVV10": -0.06}}, {"quantity": "adsorption energy", "definition": "The energy of the adsorbed complex less that of the reactants apart. It's negative where the gas binds, before it reacts. Only places near the reacting sites were searched.", "eV": {"r²SCAN+rVV10": -0.43, "HSE06-D3(BJ)": -0.55, "rev-vdW-DF2": -0.37, "RPBE": 0.16}, "agreement": "The slab's 3 methods with dispersion agree on the sign, and span 0.18 eV, or 42% of r²SCAN+rVV10's value. RPBE, without dispersion, has the opposite sign to r²SCAN+rVV10.", "zero_point_term_to_add_eV": {"r²SCAN+rVV10": 0.01}}, {"quantity": "reaction energy", "definition": "The energy of the path's end less that of the reactants apart. It's negative where the step releases energy. The product is the minimum in which this path ends, and may not be the lowest.", "eV": {"r²SCAN+rVV10": -1.67, "HSE06-D3(BJ)": -1.81, "rev-vdW-DF2": -1.31, "RPBE": -0.76}, "agreement": "The slab's 3 methods with dispersion agree on the sign, and span 0.50 eV, or 30% of r²SCAN+rVV10's value. RPBE, without dispersion, has the same sign as r²SCAN+rVV10.", "zero_point_term_to_add_eV": {"r²SCAN+rVV10": 0.0}}, {"quantity": "reaction energy to the lowest product found", "definition": "The same equation's energy, to the lowest product of a separate search over sites and conformers, which a learned potential proposed and DFT relaxed. No path to that product was calculated. This case's series take this value. Its route or site, before it relaxed: SiHCl₂ goes to a surface Ge atom and H to the other. In it Ge11 is bonded to Si145, Ge23, Ge27 and Ge12; Ge12 is bonded to H148, Ge24, Ge28 and Ge11; Si145 is bonded to H149, Cl147, Cl146 and Ge11; H148 is bonded to Ge12. It's the lower of the two in r²SCAN+rVV10, but in RPBE the product of the plain reaction energy lies lower.", "eV": {"r²SCAN+rVV10": -1.76, "HSE06-D3(BJ)": -1.92, "rev-vdW-DF2": -1.39, "RPBE": -0.7}, "agreement": "The slab's 3 methods with dispersion agree on the sign, and span 0.53 eV, or 30% of r²SCAN+rVV10's value. RPBE, without dispersion, has the same sign as r²SCAN+rVV10."}], "rate_constants": {"about": "log₁₀ of rates in s⁻¹ over one saddle at one site, by harmonic transition-state theory. Each takes its method's energies, and r²SCAN+rVV10's quantum vibrations of the atoms that the zero-point terms cover, with those under 50 cm⁻¹ raised to that. The spread is that of the methods with dispersion. It isn't the whole error, since tunnelling, other paths, anharmonic motion and the other atoms' entropy are left out. None is given where a barrier is too low for the theory, or from a molecule that the method binds by under 3kT. They haven't been checked against measurements, and aren't rates of growth or etching.", "tables": [{"of": "From the gas over the saddle. It's for a free site and an ideal gas at 1 Torr, and holds while adsorbed molecules mostly desorb again. None is given where they would mostly fill the site.", "rates": [{"celsius": 400, "log10_per_second": {"r²SCAN+rVV10": -0.3, "HSE06-D3(BJ)": 0.3, "rev-vdW-DF2": -1.6, "RPBE": -5.8}, "spread_in_decades": 1.9}, {"celsius": 600, "log10_per_second": {"r²SCAN+rVV10": 0.1, "HSE06-D3(BJ)": 0.6, "rev-vdW-DF2": -0.9, "RPBE": -4.1}, "spread_in_decades": 1.5}, {"celsius": 800, "log10_per_second": {"r²SCAN+rVV10": 0.4, "HSE06-D3(BJ)": 0.8, "rev-vdW-DF2": -0.4, "RPBE": -3.0}, "spread_in_decades": 1.2}, {"celsius": 1000, "log10_per_second": {"r²SCAN+rVV10": 0.6, "HSE06-D3(BJ)": 1.0, "rev-vdW-DF2": -0.1, "RPBE": -2.3}, "spread_in_decades": 1.1}]}, {"of": "From the adsorbed complex over the saddle. The molecule can desorb instead, so this doesn't rank gases by how readily they react.", "rates": [{"celsius": 400, "log10_per_second": {"r²SCAN+rVV10": 7.9, "HSE06-D3(BJ)": 7.5, "rev-vdW-DF2": 7.0, "RPBE": null}, "spread_in_decades": 0.9}, {"celsius": 600, "log10_per_second": {"r²SCAN+rVV10": 8.8, "HSE06-D3(BJ)": 8.5, "rev-vdW-DF2": 8.1, "RPBE": null}, "spread_in_decades": 0.7}, {"celsius": 800, "log10_per_second": {"r²SCAN+rVV10": 9.3, "HSE06-D3(BJ)": 9.1, "rev-vdW-DF2": 8.8, "RPBE": null}, "spread_in_decades": 0.5}, {"celsius": 1000, "log10_per_second": {"r²SCAN+rVV10": 9.7, "HSE06-D3(BJ)": 9.6, "rev-vdW-DF2": 9.3, "RPBE": null}, "spread_in_decades": 0.4}]}, {"of": "Backwards from the path's end over the saddle.", "rates": [{"celsius": 400, "log10_per_second": {"r²SCAN+rVV10": -0.5, "HSE06-D3(BJ)": -1.0, "rev-vdW-DF2": 0.8, "RPBE": 0.8}, "spread_in_decades": 1.8}, {"celsius": 600, "log10_per_second": {"r²SCAN+rVV10": 2.6, "HSE06-D3(BJ)": 2.2, "rev-vdW-DF2": 3.6, "RPBE": 3.5}, "spread_in_decades": 1.4}, {"celsius": 800, "log10_per_second": {"r²SCAN+rVV10": 4.5, "HSE06-D3(BJ)": 4.2, "rev-vdW-DF2": 5.3, "RPBE": 5.3}, "spread_in_decades": 1.1}, {"celsius": 1000, "log10_per_second": {"r²SCAN+rVV10": 5.8, "HSE06-D3(BJ)": 5.6, "rev-vdW-DF2": 6.5, "RPBE": 6.5}, "spread_in_decades": 0.9}]}]}, "states": {"about": "All of these are r²SCAN+rVV10's, unless a key names another method. An atom's number is its place in the cell, and a bonded neighbour is any atom within about 1.3 times the sum of the covalent radii, which at a saddle can be a mere contact. Energies count from the surface before the step, with any arriving gas far away. An imaginary wavenumber is from DFT's curvature along a direction that the optimiser's model gave, so its size is a lower limit. Stiff vibrations are the harmonic ones above 1300 cm⁻¹, of the atoms around the reacting bonds alone. Bader's charges are left out where their basins were doubtful, and on a slab with covalent bonds between like atoms, where their signs can mislead. Löwdin's are on another scale, and are too positive by the electrons that their orbitals miss, as their mean shows. A slab's gap and edges are those of the whole thin slab at its k-points, surface states and underside included, so they aren't the material's own. Those points omit Γ, so they can overstate even the slab's gap, and serve only to compare states. Where a molecule has no bound empty level, its LUMO is a state of its box. The dipole is the whole cell's, and is positive where its positive end is on top.", "in_order": [{"state": "the surface before the step", "is": "a minimum", "bonded_neighbours_Å": {"Ge11": "Ge23 2.49, Ge27 2.49, Ge12 2.51", "Ge12": "Ge24 2.40, Ge28 2.40, Ge11 2.51"}, "loewdin_charges_e": {"Ge11": -0.09, "Ge12": 0.22, "mean of all atoms": 0.04}, "gap_eV": {"r²SCAN+rVV10": 0.83, "HSE06-D3(BJ)": 1.22}, "band_edges_from_the_vacuum_eV": {"r²SCAN+rVV10": {"highest_filled": -5.01, "lowest_empty": -4.18}, "HSE06-D3(BJ)": {"highest_filled": -5.13, "lowest_empty": -3.91}}, "dipole_e_Å": -0.07}, {"state": "the arriving gas", "is": "a molecule of SiH₂Cl₂", "lengths_Å": {"Si145–H148": 1.47}, "stiff_vibrations_per_cm": [2268, 2280], "bonded_neighbours_Å": {"Si145": "H148 1.47, H149 1.47, Cl146 2.04, Cl147 2.04", "H148": "Si145 1.47"}, "loewdin_charges_e": {"Si145": 0.97, "H148": -0.08, "mean of all atoms": 0.07}, "homo_lumo_gap_eV": {"r²SCAN+rVV10": 7.38, "HSE06-D3(BJ)": 8.03}}, {"state": "the adsorbed complex", "is": "a minimum off the path, the lowest that was found with the gas whole, which may lie at another site", "energy_eV": -0.43, "lengths_Å": {"Si145–H148": 1.47, "Cl147–Ge12": 2.84, "Si145–Ge16": 3.82}, "stiff_vibrations_per_cm": [2269, 2295], "bonded_neighbours_Å": {"Ge12": "Ge24 2.41, Ge28 2.41, Ge11 2.53", "Ge16": "Ge32 2.49, Ge28 2.49, Ge15 2.52", "Si145": "H149 1.47, H148 1.47, Cl146 2.03, Cl147 2.08", "Cl147": "Si145 2.08", "H148": "Si145 1.47"}, "loewdin_charges_e": {"Ge12": 0.21, "Ge16": -0.14, "Si145": 0.94, "Cl147": -0.15, "H148": -0.08, "mean of all atoms": 0.04}, "gap_eV": {"r²SCAN+rVV10": 0.84, "HSE06-D3(BJ)": 1.23}, "dipole_e_Å": 0.12}, {"state": "the path's start", "is": "a minimum", "energy_eV": -0.37, "lengths_Å": {"Si145–Ge11": 3.9, "H148–Ge12": 2.05, "Si145–H148": 1.51}}, {"state": "the saddle", "is": "a saddle", "energy_eV": 0.15, "lengths_Å": {"Si145–Ge11": 2.61, "H148–Ge12": 1.7, "Si145–H148": 1.72}, "angles_deg": {"H148–Si145–Ge11": 81, "Si145–H148–Ge12": 123}, "imaginary_wavenumber_per_cm": 94, "stiff_vibrations_per_cm": [1484, 2189], "bonded_neighbours_Å": {"Ge11": "Ge23 2.42, Ge27 2.42, Ge12 2.49, Si145 2.61", "Ge12": "H148 1.70, Ge28 2.41, Ge24 2.41, Ge11 2.49", "Si145": "H149 1.48, H148 1.72, Cl146 2.06, Cl147 2.11, Ge11 2.61", "H148": "Ge12 1.70, Si145 1.72"}, "loewdin_charges_e": {"Ge11": -0.13, "Ge12": 0.15, "Si145": 0.89, "H148": -0.07, "mean of all atoms": 0.04}, "gap_eV": {"r²SCAN+rVV10": 0.87, "HSE06-D3(BJ)": 1.25}, "dipole_e_Å": -0.37}, {"state": "the path's end", "is": "a minimum", "energy_eV": -1.67, "lengths_Å": {"Si145–Ge11": 2.35, "H148–Ge12": 1.54, "Si145–H148": 4.22}, "stiff_vibrations_per_cm": [2056, 2195], "bonded_neighbours_Å": {"Ge11": "Si145 2.35, Ge27 2.41, Ge23 2.41, Ge12 2.48", "Ge12": "H148 1.54, Ge24 2.42, Ge28 2.42, Ge11 2.48", "Si145": "H149 1.48, Cl147 2.05, Cl146 2.06, Ge11 2.35", "H148": "Ge12 1.54"}, "loewdin_charges_e": {"Ge11": -0.04, "Ge12": 0.1, "Si145": 0.83, "H148": -0.01, "mean of all atoms": 0.04}, "gap_eV": {"r²SCAN+rVV10": 0.87, "HSE06-D3(BJ)": 1.26}, "dipole_e_Å": -0.22}]}, "structures": {"about": "Positions in Å of the reacting groups and the atoms that hold them, with the vacuum along +z. The slab is periodic in its plane, so two bonded atoms may be printed a cell apart. The minima and saddles are r²SCAN+rVV10's.", "the path's start": "Ge11 8.20 7.69 15.65; Ge12 10.60 7.69 14.81; Ge23 7.76 5.91 13.96; Ge24 11.47 5.61 13.95; Ge27 7.75 9.46 13.95; Ge28 11.45 9.75 13.91; Si145 11.28 8.17 17.99; Cl146 10.69 6.42 18.82; Cl147 12.97 8.87 18.87; H148 11.65 7.86 16.56; H149 10.20 9.17 18.07", "the saddle": "Ge11 8.31 7.69 15.34; Ge12 10.76 7.69 14.86; Ge23 7.75 5.81 13.91; Ge24 11.47 5.57 13.94; Ge27 7.75 9.56 13.90; Ge28 11.48 9.79 13.93; Si145 9.57 7.78 17.62; Cl146 8.87 5.93 18.18; Cl147 11.14 8.07 19.00; H148 10.92 7.70 16.56; H149 8.78 8.97 18.01", "the path's end": "Ge11 8.45 7.68 15.17; Ge12 10.93 7.68 15.17; Ge23 7.77 5.78 13.84; Ge24 11.45 5.66 13.95; Ge27 7.76 9.60 13.87; Ge28 11.44 9.72 13.96; Si145 7.23 7.52 17.17; Cl146 7.68 5.73 18.07; Cl147 7.67 9.07 18.44; H148 11.41 7.68 16.63; H149 5.76 7.54 16.96"}, "run_times": ["relaxations with the learned potential PET-MAD and D3(BJ) (144 atoms): 39 s on 8 vCPUs (AMD EPYC).", "r²SCAN+rVV10 relaxation in our DFT code, with the learned potential PET-MAD choosing the steps, 8 runs (144 to 149 atoms): 80 to 307 s each on 16 vCPUs (AMD EPYC, Intel Xeon).", "r²SCAN+rVV10 single point in our DFT code, with a search for lower electronic states, 11 runs (144 to 149 atoms): 161 to 497 s each on 16 vCPUs (AMD EPYC, AMD EPYC 9755, Intel Xeon).", "search for the step's paths with the learned potential PET-MAD and D3(BJ), 2 runs (149 to 163 atoms): 5,876 to 6,054 s each on 16 vCPUs (AMD EPYC).", "r²SCAN+rVV10 relaxation of a molecule in our DFT code, with the learned potential PET-MAD choosing the steps (5 atoms): 17 s on 8 vCPUs (AMD EPYC).", "r²SCAN+rVV10 single point of a molecule in our DFT code, with a search for lower electronic states (5 atoms): 21 s on 8 vCPUs (AMD EPYC).", "r²SCAN+rVV10 search for saddles and their ends in our DFT code, with the learned potential PET-MAD choosing the steps (149 atoms): 3,504 s on 16 vCPUs (Intel Xeon).", "search for the lowest product with the learned potential PET-MAD and D3(BJ) (149 atoms): 462 s on 16 vCPUs (AMD EPYC).", "rev-vdW-DF2 single point in our DFT code, with a search for lower electronic states, 2 runs (144 to 149 atoms): 107 to 316 s each on 16 vCPUs (AMD EPYC, AMD EPYC 9755).", "RPBE single point in our DFT code, with a search for lower electronic states, 2 runs (144 to 149 atoms): 121 to 196 s each on 16 vCPUs (AMD EPYC 9755, Intel Xeon).", "HSE06-D3(BJ) single point in our DFT code, with a search for lower electronic states (149 atoms): 28 s on one H100.", "rev-vdW-DF2 single point of a molecule in our DFT code, with a search for lower electronic states (5 atoms): 11 s on 8 vCPUs (AMD EPYC).", "RPBE single point of a molecule in our DFT code, with a search for lower electronic states (5 atoms): 7 s on 8 vCPUs (AMD EPYC).", "HSE06-D3(BJ) single point of a molecule in our DFT code, with a search for lower electronic states (5 atoms): 16 s on 8 vCPUs (AMD EPYC).", "HSE06-D3(BJ) single point in our DFT code, with a search for lower electronic states (144 atoms): 1,193 s on 16 vCPUs (Intel Xeon).", "rev-vdW-DF2 single points on 3 structures in our DFT code, with a search for lower electronic states (149 atoms): 1,264 s on 16 vCPUs (Intel Xeon).", "RPBE single points on 3 structures in our DFT code, with a search for lower electronic states (149 atoms): 230 s on 16 vCPUs (AMD EPYC).", "HSE06-D3(BJ) single points on 3 structures in our DFT code, with a search for lower electronic states (149 atoms): 95 s on one H100.", "r²SCAN+rVV10 force constants by finite differences in our DFT code, 4 runs (144 to 149 atoms): 1,115 to 2,479 s each on 16 vCPUs (Intel Xeon, Intel Xeon 6975P-C).", "r²SCAN+rVV10 force constants by finite differences in our DFT code (5 atoms): 58 s on 8 vCPUs (AMD EPYC)."]}